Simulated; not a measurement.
{"formula": "Cs2InBi2", "space_group": "C2/m", "property": "plasma frequency and Fermi velocity", "method": {"name": "r²SCAN+rVV10", "program": "The DFT code and BoltzTraP2 26.3.1", "known_error": "In our tests on 28 metals, its plasma frequencies missed the measured ones by 13% in the median and were mostly too high, most of all in the magnets Fe and FeSn, at 1.7 and 2.6 times the measured."}, "notes": ["BoltzTraP2 interpolated the bands from 2998 irreducible k-points. The sums over the Fermi surface are at 300 K, without spin–orbit coupling. The plasma frequency is Drude's, unscreened. All electrons are taken to have one mean free path λ, which isn't calculated. Correlations that make electrons heavier are left out."], "values": {"plasma_frequency_eV": 0.88, "rms_fermi_velocity_1e5_m_per_s": 2.04, "resistivity_times_mean_free_path_1e-16_ohm_m2": 147, "lowest_plasma_frequency_eV": 0.59, "highest_plasma_frequency_eV": 1.19, "resistivity_times_mean_free_path_along_best_axis_1e-16_ohm_m2": 90.8, "resistivity_times_mean_free_path_along_worst_axis_1e-16_ohm_m2": 279}, "structure": {"cell": {"a": 14.656, "b": 5.268, "c": 12.678, "beta": 119.81}, "sites": [["Cs", "4i", 0.0095, 0, 0.1637], ["Cs", "4i", 0.1864, 0, 0.5955], ["In", "4i", 0.2995, 0, 0.146], ["Bi", "4i", 0.3288, 0, 0.9279], ["Bi", "4i", 0.4938, 0, 0.6181]], "relaxed_in": "r²SCAN+rVV10", "starting_structure": "a calculated one from the Alexandria database"}, "ground_state": {"method": "r²SCAN+rVV10", "program": "dft", "energy_above_hull_meV_per_atom": 53, "magnetic_order": "none"}, "notes_on_the_results": {"notes": ["The plasma frequency is 1.19 eV along b, 0.74 at 3° from c and 0.59 at 3° from the normal to the bc plane, with a root mean square of 0.88. On their own k-mesh, these sums have 0.30 states per eV and atom at the Fermi level.", "The resistivity times λ is 90.8 × 10⁻¹⁶ Ω m² along b, 173 at 14° from c and 279 at 14° from the normal to the bc plane, with a harmonic mean of 147.", "The remaining notes are on the crystal's structure and ground state.", "Spin–orbit coupling takes the ground state's density of states at the Fermi level from 0.30 to 0.16 per eV per atom."]}, "run_times": {"this_property": ["r²SCAN+rVV10 single point with band energies, 10 runs (10 atoms, 108 k-points): from 19 s (bands at 58 k-points) to 2.4 min (bands at 988 k-points) on 16 vCPUs (Intel Xeon), summing to 9.2 min.", "BoltzTraP2, band interpolation and Boltzmann transport, 5 runs (10 atoms, 4 bands): from 2 s (58 irreducible k-points) to 43 s (2,998 irreducible k-points) on 4 vCPUs (AMD EPYC), summing to 53 s.", "Together these used 2.5 vCPU-hours."]}}